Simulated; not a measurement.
{"formula": "Eu2CmTaO6", "space_group": "P2_1/c", "property": "orbital make-up of the electronic states", "method": {"name": "r²SCAN, with Löwdin's projections of the states", "program": "our DFT code", "known_error": "In our tests on 61 crystals, our DFT code and VASP agreed within 0.05 eV on a centre and 1 point on a share nine times in ten, but another choice of orbitals often changes a share by 10 to 60% of itself, and typically moves a centre by 0.1 eV, or by 0.3 for an early metal's d and 0.7 for a metal's p."}, "notes": ["Our DFT code projects the states on free atoms' orbitals, made orthogonal by Löwdin's method, and our own script averages over energy, so counts and shares are approximate.", "A shell's centre is the mean energy of the middle 80% of its filled states, over all its element's atoms, and its marks are the means around their 10% and 90% points. Its count includes its share of the bonds, so a formally empty shell has one too.", "What a shell has below the lowest energy that is counted, as in the 2s bands of N, O and F, is left out, so its count can be short.", "Energies are from the valence-band top, and states are counted down to −12 eV. A shell may have gaps between its marks, so its centre is a mean and needn't be a level. Weight in a distant band can pull a mark far out, and the centre too.", "In reality the 5f states of Cm are much changed by spin–orbit coupling and by correlation, which are left out, so their figures are only a rough guide.", "The shares of the highest filled and the lowest empty state are means over any states that are degenerate with them. Those within 0.3 eV can differ, since a flatter band nearby can outweigh that state.", "The rest of the states lies in shells that aren't named, such as most elements' outer s, or in no orbital, as between the atoms. Most metals' empty p shells aren't projected on, so their neighbours' counts and shares take in part of that weight.", "The d shells of Eu and Cm are wide enough to take in part of the neighbours' states, so their weight in the filled states can be too high.", "These states are calculated without spin–orbit coupling, which would split Eu 4f and Ta 5d, and could mix or swap the make-up of the band edges.", "The remaining notes are on the crystal's structure and ground state.", "Nearly all the compounds of Cm from which the hull is built are copies of like elements' compounds, so a missing competing phase is likelier than usual.", "r²SCAN can make the volume of a compound of divalent Eu 5% too small.", "r²SCAN puts europium's filled 4f states too high, so the real gap may be much wider than r²SCAN's.", "The ground state's two gaps alone don't show whether spin–orbit coupling has inverted the bands.", "With spin–orbit coupling a gap in r²SCAN is usually too narrow, unless the bands are inverted, so it needn't be nearer the real one than the gap without.", "r²SCAN can choose the wrong magnetic order, or give one to a crystal that really has none."], "caution": "The crystal's structure or ground state is in some doubt; see the notes after the results.", "structure": {"cell": {"a": 5.805, "b": 5.985, "c": 10.103, "beta": 124.74}, "sites": [["Eu", "4e", 0.2644, 0.051, 0.7493], ["Cm", "2a", 0, 0, 0], ["Ta", "2d", 0.5, 0, 0.5], ["O", "4e", 0.1675, 0.0372, 0.2714], ["O", "4e", 0.2751, 0.6862, 0.0518], ["O", "4e", 0.3792, 0.2244, 0.0594]], "relaxed_in": "r²SCAN", "starting_structure": "a guess, made by putting other elements into another crystal's structure, with its cell estimated from like compounds, by learned potentials and a fit to DFT's volumes"}, "values": {"filled_shells": {"Eu 5d": {"electrons_per_atom": 0.8, "centre_eV": -5.77, "lower_mark_eV": -7.3, "upper_mark_eV": -3.7}, "Eu 4f": {"electrons_per_atom": 6.9, "centre_eV": -0.12, "lower_mark_eV": -0.2, "upper_mark_eV": 0.0}, "Cm 6d": {"electrons_per_atom": 1.2, "centre_eV": -6.06, "lower_mark_eV": -7.5, "upper_mark_eV": -4.2}, "Cm 5f": {"electrons_per_atom": 7.2, "centre_eV": -3.37, "lower_mark_eV": -5.0, "upper_mark_eV": -2.7}, "Ta 5d": {"electrons_per_atom": 2.3, "centre_eV": -6.97, "lower_mark_eV": -7.6, "upper_mark_eV": -4.9}, "O 2p": {"electrons_per_atom": 4.9, "centre_eV": -5.57, "lower_mark_eV": -7.3, "upper_mark_eV": -4.2}}, "shares_within_0.3_eV_of_the_valence_band_top_percent": {"Eu 4f": 97, "O 2p": 1, "Ta 5d": 1}, "shares_within_0.3_eV_of_the_conduction_band_bottom_percent": {"Ta 5d": 56, "Cm 6d": 27, "O 2p": 7, "Eu 5d": 7, "Eu 4f": 1, "the rest": 2}, "shares_of_the_highest_filled_state_percent": {"Eu 4f": 96, "O 2p": 2, "Eu 5d": 1, "Cm 5f": 1}, "shares_of_the_lowest_empty_state_percent": {"Ta 5d": 55, "Cm 6d": 30, "Eu 5d": 6, "O 2p": 5, "Eu 4f": 2, "the rest": 2}, "other_spins_edge_below_the_valence_band_top_eV": 2.54, "other_spins_edge_above_the_conduction_band_bottom_eV": 0.31, "top_and_bottom_have_opposite_spins": true}, "ground_state": {"method": "r²SCAN", "program": "our DFT code", "energy_above_hull_meV_per_atom": 12, "magnetic_order": "ferrimagnetic", "kind_of_order_is_decided_in_this_method": false}, "notes_on_the_results": {"notes": ["The remaining notes are on the crystal's structure and ground state.", "One structure of this formula that might lie lower, Eu₂CmTaO₆ (structure by analogy, space group Pc, with 20 atoms in its primitive cell), went uncalculated, so the energy above the hull may be too low.", "Going by its formulas, the lowest mixture of competing phases holds more trivalent Eu than the crystal does. r²SCAN binds that ion too weakly, and so puts the crystal too low against that mixture.", "The magnetic order is undecided, since the lowest states are too close to rank with confidence.", "The gap depends on the order: in r²SCAN and on the same k-points, another state, with opposed spins and no net moment, has a gap that is 0.21 eV wider."]}, "run_times": {"this_property": ["Our DFT code, r²SCAN single point with density of states (20 atoms, 100 k-points, 700-point k-mesh for the density of states, spin-polarised): 4.2 min on 16 vCPUs (Intel Xeon)."]}}